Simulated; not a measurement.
{"formula": "RbK2CrCl6", "space_group": "P2_1/c", "property": "orbital make-up of the electronic states", "method": {"name": "r²SCAN+U+rVV10 (U = 1 eV on Cr), with Löwdin's projections of the states", "program": "our DFT code", "known_error": "In our tests on eleven compounds of Cr to Ni, VASP's U, which acts on other orbitals than our DFT code's, gave the d states 1 to 9 points more of the valence edge, in one made the lowest empty state another band's, and moved the d states' centre up by up to 0.4 eV and the anion's p down by up to 0.6 in the five where those were compared, while another choice of orbitals often changes a share by 10 to 60% of itself."}, "notes": ["Our DFT code projects the states on free atoms' orbitals, made orthogonal by Löwdin's method, and our own script averages over energy, so counts and shares are approximate.", "A shell's centre is the mean energy of the middle 80% of its filled states, over all its element's atoms, and its marks are the means around their 10% and 90% points. Its count includes its share of the bonds, so a formally empty shell has one too.", "Energies are from the valence-band top, and states are counted down to −17 eV. A shell may have gaps between its marks, so its centre is a mean and needn't be a level. Weight in a distant band can pull a mark far out, and the centre too.", "The U lowers the filled states of the shell that it acts on and raises the empty ones, so these figures depend on its size.", "The shares of the highest filled and the lowest empty state are means over any states that are degenerate with them. Those within 0.3 eV can differ, since a flatter band nearby can outweigh that state.", "The rest of the states lies in shells that aren't named, such as most elements' outer s, or in no orbital, as between the atoms. Most metals' empty p shells aren't projected on, so their neighbours' counts and shares take in part of that weight.", "These states are calculated without spin–orbit coupling, which would split Rb 4p.", "The remaining notes are on the crystal's structure and ground state.", "In our tests on five chlorides and bromides, the gap in r²SCAN with a U was up to 1.5 eV too narrow.", "r²SCAN+U+rVV10 can choose the wrong magnetic order, or give one to a crystal that really has none."], "caution": "The crystal's structure or ground state is in some doubt; see the notes after the results.", "structure": {"cell": {"a": 7.103, "b": 7.744, "c": 12.64, "beta": 125.96}, "sites": [["Rb", "2a", 0, 0, 0], ["K", "4e", 0.2793, 0.0802, 0.7471], ["Cr", "2d", 0.5, 0, 0.5], ["Cl", "4e", 0.1614, 0.0554, 0.2884], ["Cl", "4e", 0.2756, 0.6578, 0.0492], ["Cl", "4e", 0.4331, 0.2409, 0.0751]], "relaxed_in": "r²SCAN+U+rVV10 (U = 1 eV on Cr)", "starting_structure": "a calculated one from the Alexandria database"}, "values": {"filled_shells": {"Rb 4p": {"electrons_per_atom": 6.0, "centre_eV": -8.7, "lower_mark_eV": -8.7, "upper_mark_eV": -8.7}, "K 3p": {"electrons_per_atom": 6.0, "centre_eV": -11.36, "lower_mark_eV": -11.4, "upper_mark_eV": -11.3}, "Cr 3d": {"electrons_per_atom": 4.4, "centre_eV": -1.73, "lower_mark_eV": -3.9, "upper_mark_eV": -0.1}, "Cl 3p": {"electrons_per_atom": 5.6, "centre_eV": -1.29, "lower_mark_eV": -2.6, "upper_mark_eV": -0.2}}, "shares_within_0.3_eV_of_the_valence_band_top_percent": {"Cl 3p": 76, "Cr 3d": 22, "the rest": 2}, "shares_within_0.3_eV_of_the_conduction_band_bottom_percent": {"Cr 3d": 61, "Cl 3p": 32, "the rest": 7}, "shares_of_the_highest_filled_state_percent": {"Cl 3p": 60, "Cr 3d": 38, "the rest": 2}, "shares_of_the_lowest_empty_state_percent": {"Cr 3d": 62, "Cl 3p": 29, "the rest": 9}, "other_spins_edge_below_the_valence_band_top_eV": 0.08, "other_spins_edge_above_the_conduction_band_bottom_eV": 1.33, "top_and_bottom_have_opposite_spins": false}, "ground_state": {"method": "r²SCAN+U+rVV10", "program": "our DFT code", "energy_above_hull_meV_per_atom": 36, "magnetic_order": "ferromagnetic", "kind_of_order_is_decided_in_this_method": false}, "notes_on_the_results": {"notes": ["The highest energy at which Rb 4p holds most of the states is −8.64 eV, and the next band begins 5.15 eV above that. The highest energy at which K 3p holds most of the states is −11.24 eV, and the next band begins 2.45 eV above that.", "The remaining notes are on the crystal's structure and ground state.", "The magnetic order is undecided, since the lowest states are too close to rank with confidence. The spins lie 7.1 Å or more apart and hardly couple, so they would be paramagnetic at all but the lowest temperatures."]}, "run_times": {"this_property": ["Our DFT code, r²SCAN+U+rVV10 single point with density of states (20 atoms, 48 k-points, 336-point k-mesh for the density of states, spin-polarised): 3.4 min on 16 vCPUs (Intel Xeon)."]}}